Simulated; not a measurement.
{"series": "Core levels of the products of the adsorption of oxidants on bare W(110)", "what_changes": "the oxidant", "about": "These values are gathered from the members' own records, and the series may have further members that aren't given here. A pair of members is compared in the methods that have both. The methods disagree on it if two put it in opposite orders, each by more than any stated margin, and it's otherwise too close to tell if one is within that margin. Signs are counted likewise. A percentage is null where the mean size is within the margin. Agreement between methods doesn't show that they're right.", "quantities": [{"quantity": "O 1s binding energy from the Fermi level, in eV", "methods_and_checks": ["Plane-wave PAW DFT in VASP 6.6.1, as the difference of total energies with and without a core hole, corrected on a surface for the hole's periodic images. Each functional takes the same structure, which r²SCAN+rVV10 in our DFT code relaxed, mostly from a learned potential's proposal. Each element's binding energies are tied to one measured line, so the functionals' agreement on their size shows little, and it's their changes between members that test them. The runs have a frozen core, and on our test molecules r²SCAN's 2p shifts of Al, Si, P and S were on average 6 to 7% larger than all-electron PySCF's, by up to 0.6 eV, and some metals' were off by as large a share or more. A small shift whose initial- and final-state parts nearly cancel can be off by a larger one. A member with unlike atoms of an element gives the sort that its note names. Unless the quantity names an element, that atom can be of another element from one member to the next, as the one that binds comes first. Outside metals each face has its own zero, its vacuum level, so a change of binding energy between faces includes that of their potentials, and spectra wouldn't show it as it stands. Members can differ in their site and coverage, and their own records have the known errors."], "members": [{"member": "H2O2", "note": "1s of O in OH, bonded to H, and to 3 W of the surface; its sort is unchecked against measurements", "r²SCAN": 532.74, "RPBE": 532.7, "PBEsol": 532.84}, {"member": "O2", "note": "1s of O, bonded to 3 W of the surface; its sort is unchecked against measurements", "r²SCAN": 530.5, "RPBE": 530.58, "PBEsol": 530.77}, {"member": "O3", "note": "1s of O, bonded to 3 W of the surface; its sort is unchecked against measurements", "r²SCAN": 530.5, "RPBE": 530.58, "PBEsol": 530.77}, {"member": "N2O", "note": "1s of O, bonded to 3 W of the surface; its sort is unchecked against measurements", "r²SCAN": 530.53, "RPBE": 530.61, "PBEsol": 530.8}, {"member": "CO2", "note": "1s of O, bonded to 3 W of the surface; its sort is unchecked against measurements", "r²SCAN": 530.58, "RPBE": 530.64, "PBEsol": 530.84}], "agreement": {"margin": 0.1, "all methods": {"on_each_member's_sign": {"agree": 5, "disagree": 0}, "on_each_pair's_order": {"agree": 4, "disagree": 0, "too_close_to_tell": 6}}, "RPBE against r²SCAN": {"on_each_member's_sign": {"agree": 5, "disagree": 0}, "on_each_pair's_order": {"agree": 4, "disagree": 0, "too_close_to_tell": 6}, "mean_difference": 0.052, "mean_absolute_difference_as_percent_of_the_mean_size": 0.0, "mean_absolute_difference_in_changes_between_members_as_percent_of_their_mean_size": 5.7}, "PBEsol against r²SCAN": {"on_each_member's_sign": {"agree": 5, "disagree": 0}, "on_each_pair's_order": {"agree": 4, "disagree": 0, "too_close_to_tell": 6}, "mean_difference": 0.234, "mean_absolute_difference_as_percent_of_the_mean_size": 0.0, "mean_absolute_difference_in_changes_between_members_as_percent_of_their_mean_size": 7.7}}}, {"quantity": "shift of the named atom's line from the free molecule's, in eV", "methods_and_checks": ["Plane-wave PAW DFT in VASP 6.6.1, as the difference of total energies with and without a core hole, corrected on a surface for the hole's periodic images. Each functional takes the same structure, which r²SCAN+rVV10 in our DFT code relaxed, mostly from a learned potential's proposal. Each element's binding energies are tied to one measured line, so the functionals' agreement on their size shows little, and it's their changes between members that test them. The runs have a frozen core, and on our test molecules r²SCAN's 2p shifts of Al, Si, P and S were on average 6 to 7% larger than all-electron PySCF's, by up to 0.6 eV, and some metals' were off by as large a share or more. A small shift whose initial- and final-state parts nearly cancel can be off by a larger one. A member with unlike atoms of an element gives the sort that its note names. Unless the quantity names an element, that atom can be of another element from one member to the next, as the one that binds comes first. Outside metals each face has its own zero, its vacuum level, so a change of binding energy between faces includes that of their potentials, and spectra wouldn't show it as it stands. Members can differ in their site and coverage, and their own records have the known errors."], "members": [{"member": "H2O2", "note": "1s of O in OH, bonded to H, and to 3 W of the surface; counted from free H2O2's O bonded to H and O; its sort is unchecked against measurements", "r²SCAN": -3.22, "RPBE": -3.46, "PBEsol": -3.21}, {"member": "O3", "note": "1s of O, bonded to 3 W of the surface; counted from free O3's O bonded to O; its sort is unchecked against measurements", "r²SCAN": -6.34, "RPBE": -6.31, "PBEsol": -6.09}, {"member": "N2O", "note": "1s of O, bonded to 3 W of the surface; counted from free N2O's O bonded to N; its sort is unchecked against measurements", "r²SCAN": -6.36, "RPBE": -6.35, "PBEsol": -6.1}, {"member": "CO2", "note": "1s of O, bonded to 3 W of the surface; counted from free CO2's O bonded to C; its sort is unchecked against measurements", "r²SCAN": -5.95, "RPBE": -5.93, "PBEsol": -5.67}], "agreement": {"margin": 0.1, "all methods": {"on_each_member's_sign": {"agree": 4, "disagree": 0}, "on_each_pair's_order": {"agree": 5, "disagree": 0, "too_close_to_tell": 1}}, "RPBE against r²SCAN": {"on_each_member's_sign": {"agree": 4, "disagree": 0}, "on_each_pair's_order": {"agree": 5, "disagree": 0, "too_close_to_tell": 1}, "mean_difference": -0.045, "mean_absolute_difference_as_percent_of_the_mean_size": 1.4, "mean_absolute_difference_in_changes_between_members_as_percent_of_their_mean_size": 8.4}, "PBEsol against r²SCAN": {"on_each_member's_sign": {"agree": 4, "disagree": 0}, "on_each_pair's_order": {"agree": 5, "disagree": 0, "too_close_to_tell": 1}, "mean_difference": 0.2, "mean_absolute_difference_as_percent_of_the_mean_size": 3.7, "mean_absolute_difference_in_changes_between_members_as_percent_of_their_mean_size": 8.4}}}, {"quantity": "shift from the substrate's own line, of a surface atom that the species has changed, in eV", "methods_and_checks": ["Plane-wave PAW DFT in VASP 6.6.1, as the difference of total energies with and without a core hole, corrected on a surface for the hole's periodic images. Each functional takes the same structure, which r²SCAN+rVV10 in our DFT code relaxed, mostly from a learned potential's proposal. Each element's binding energies are tied to one measured line, so the functionals' agreement on their size shows little, and it's their changes between members that test them. The runs have a frozen core, and on our test molecules r²SCAN's 2p shifts of Al, Si, P and S were on average 6 to 7% larger than all-electron PySCF's, by up to 0.6 eV, and some metals' were off by as large a share or more. A small shift whose initial- and final-state parts nearly cancel can be off by a larger one. A member with unlike atoms of an element gives the sort that its note names. Unless the quantity names an element, that atom can be of another element from one member to the next, as the one that binds comes first. Outside metals each face has its own zero, its vacuum level, so a change of binding energy between faces includes that of their potentials, and spectra wouldn't show it as it stands. Members can differ in their site and coverage, and their own records have the known errors."], "members": [{"member": "H2O2", "note": "4f7/2 of surface W bonded to 10 W, and to O of the species; its sort is unchecked against measurements", "r²SCAN": -0.12, "RPBE": -0.11, "PBEsol": -0.1}, {"member": "O2", "note": "4f7/2 of surface W bonded to 10 W, and to O of the species; its sort is unchecked against measurements", "r²SCAN": 0.04, "RPBE": 0.02, "PBEsol": 0.03}, {"member": "O3", "note": "4f7/2 of surface W bonded to 10 W, and to 2 O of the species; its sort is unchecked against measurements", "r²SCAN": 0.25, "RPBE": 0.22, "PBEsol": 0.22}, {"member": "N2O", "note": "4f7/2 of surface W bonded to 10 W, and to O of the species; its sort is unchecked against measurements", "r²SCAN": -0.09, "RPBE": -0.1, "PBEsol": -0.09}, {"member": "CO2", "note": "4f7/2 of surface W bonded to 10 W, and to C of the species; its sort is unchecked against measurements", "r²SCAN": -0.16, "RPBE": -0.16, "PBEsol": -0.16}], "agreement": {"margin": 0.1, "all methods": {"on_each_member's_sign": {"agree": 2, "disagree": 0, "too_close_to_tell": 3}, "on_each_pair's_order": {"agree": 7, "disagree": 0, "too_close_to_tell": 3}}, "RPBE against r²SCAN": {"on_each_member's_sign": {"agree": 3, "disagree": 0, "too_close_to_tell": 2}, "on_each_pair's_order": {"agree": 7, "disagree": 0, "too_close_to_tell": 3}, "mean_difference": -0.01, "mean_absolute_difference_as_percent_of_the_mean_size": 10.6, "mean_absolute_difference_in_changes_between_members_as_percent_of_their_mean_size": 10.2}, "PBEsol against r²SCAN": {"on_each_member's_sign": {"agree": 2, "disagree": 0, "too_close_to_tell": 3}, "on_each_pair's_order": {"agree": 7, "disagree": 0, "too_close_to_tell": 3}, "mean_difference": -0.004, "mean_absolute_difference_as_percent_of_the_mean_size": 9.1, "mean_absolute_difference_in_changes_between_members_as_percent_of_their_mean_size": 11.2}}}]}